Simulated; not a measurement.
{"formula": "Ca2MgO3", "space_group": "P-3m1", "property": "orbital make-up of the electronic states", "method": {"name": "r²SCAN, with Löwdin's projections of the states", "program": "our DFT code", "known_error": "In our tests on 61 crystals, our DFT code and VASP agreed within 0.05 eV on a centre and 1 point on a share nine times in ten, but another choice of orbitals often changes a share by 10 to 60% of itself, and typically moves a centre by 0.1 eV, or by 0.3 for an early metal's d and 0.7 for a metal's p."}, "notes": ["Our DFT code projects the states on free atoms' orbitals, made orthogonal by Löwdin's method, and our own script averages over energy, so counts and shares are approximate.", "A shell's centre is the mean energy of the middle 80% of its filled states, over all its element's atoms, and its marks are the means around their 10% and 90% points. Its count includes its share of the bonds, so a formally empty shell has one too.", "What a shell has below the lowest energy that is counted, as in the 2s bands of N, O and F, is left out, so its count can be short.", "Energies are from the valence-band top, and states are counted down to −12 eV. A shell may have gaps between its marks, so its centre is a mean and needn't be a level. Weight in a distant band can pull a mark far out, and the centre too.", "The shares of the highest filled and the lowest empty state are means over any states that are degenerate with them. Those within 0.3 eV can differ, since a flatter band nearby can outweigh that state.", "The rest of the states lies in shells that aren't named, such as most elements' outer s, or in no orbital, as between the atoms. Most metals' empty p shells aren't projected on, so their neighbours' counts and shares take in part of that weight.", "The empty d shell of Ca is projected on for the shares, and not for the counts.", "The d shell of Ca is wide enough to take in part of the neighbours' states, so its weight in the filled states can be too high.", "The remaining notes are on the crystal's structure and ground state.", "The gap in r²SCAN is typically 20 to 30% too narrow, by our tests."], "values": {"filled_shells": {"O 2p": {"electrons_per_atom": 5.4, "centre_eV": -1.32, "lower_mark_eV": -2.7, "upper_mark_eV": -0.5}}, "shares_within_0.3_eV_of_the_valence_band_top_percent": {"O 2p": 96, "Ca 3d": 2, "the rest": 2}, "shares_within_0.3_eV_of_the_conduction_band_bottom_percent": {"Ca 3d": 92, "O 2p": 5, "the rest": 3}, "shares_of_the_highest_filled_state_percent": {"O 2p": 98, "the rest": 2}, "shares_of_the_lowest_empty_state_percent": {"Ca 3d": 94, "O 2p": 3, "the rest": 3}}, "structure": {"cell": {"a": 3.257, "c": 7.999}, "sites": [["Ca", "2d", "1/3", "2/3", 0.323], ["Mg", "1a", 0, 0, 0], ["O", "1b", 0, 0, 0.5], ["O", "2d", "1/3", "2/3", 0.8536]], "relaxed_in": "r²SCAN", "starting_structure": "a calculated one from the Open Quantum Materials Database"}, "ground_state": {"method": "r²SCAN", "program": "our DFT code", "energy_above_hull_meV_per_atom": 80, "magnetic_order": "none"}, "run_times": {"this_property": ["Our DFT code, r²SCAN single point with density of states, 2 runs (6 atoms, 324 k-points, 2,800-point k-mesh for the density of states): 12 s each on 4 vCPUs (AMD EPYC).", "Of these, the runs added for the analysis of the shells (methods run: r²SCAN) used 48 vCPU-seconds.", "Of these, the runs added for the analysis of the band edges (methods run: r²SCAN) used 48 vCPU-seconds.", "A calculation may also rest on runs that weren't added for it."]}}